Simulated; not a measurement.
{"formula": "K3YBi2S6", "space_group": "C2/m", "property": "Bader charges", "method": {"name": "r²SCAN+rVV10, with Bader's analysis of the density", "program": "our DFT code", "known_error": "In our tests on over 100 crystals, our DFT code's and VASP's mean charges of an element differed by 0.01 e in the median, and by about 0.3 e at most, in perchlorates, where our DFT code's match a calculation with all the electrons."}, "notes": ["A Bader charge is not an oxidation state: in a salt it's usually smaller, and in an alloy it also counts how the atoms share the space.", "Our own script averages the atoms' charges, and gives any maximum of the density on a bond between two like atoms of a non-metal or metalloid to those atoms.", "The values leave out spin–orbit coupling.", "The remaining notes are on the crystal's structure and ground state.", "Without spin–orbit coupling, the gap in r²SCAN+rVV10 of a compound of Pb, Bi or Po can be far wider than the real one, as it is in PbTe and Bi₂Te₃.", "With spin–orbit coupling a gap in r²SCAN+rVV10 is usually too narrow, so it needn't be nearer the real one than the gap without."], "values": {"mean_charges_e": {"K": 0.8, "Y": 2.04, "Bi": 1.39, "S": -1.2}, "mean_basin_volumes_Å3": {"K": 20.8, "Y": 14.7, "Bi": 22.0, "S": 32.6}}, "structure": {"cell": {"a": 7.083, "b": 12.266, "c": 7.658, "beta": 107.96}, "sites": [["K", "2a", 0, 0, 0], ["K", "4g", 0, 0.3305, 0], ["Y", "2d", 0, 0.5, 0.5], ["Bi", "4h", 0, 0.1663, 0.5], ["S", "4i", 0.2446, 0, 0.7107], ["S", "8j", 0.2328, 0.3371, 0.7097]], "relaxed_in": "r²SCAN+rVV10", "starting_structure": "a calculated one from the Alexandria database"}, "ground_state": {"method": "r²SCAN+rVV10", "program": "our DFT code", "energy_above_hull_meV_per_atom": 0, "magnetic_order": "none"}, "run_times": {"this_property": ["Our DFT code, r²SCAN+rVV10 single point with Bader charges (12 atoms, 135 k-points): 8 s on 16 vCPUs (AMD EPYC)."]}}